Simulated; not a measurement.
{"formula": "RuSb2", "space_group": "Pnnm", "property": "the band gap in LAK, TASK, mTASK or HLE17, semilocal stand-ins for a hybrid", "method": {"name": "a meta-GGA made for gaps, starting from the crystal as relaxed in r²SCAN", "program": "VASP 6.6.1", "settings": {"functional": "mTASK"}, "run_in": "mTASK", "in_general": "Each meta-GGA is self-consistent on the ground state's structure and magnetic order, without spin–orbit coupling. In our tests against measured gaps, mean errors for s–p semiconductors and wide-gap insulators were: TASK +0.1 and −0.5 eV, mTASK +0.4 and +0.5, LAK −0.2 and −2.4, HLE17 −0.3 and −1.7, and r²SCAN −0.6 and −2.5. All were low for oxides with empty d shells, and TASK averaged −0.7 in oxides and fluorides. VASP gives the levels, and our own scripts find the band edges. Any check in GPAW calls Libxc through a wrapper of our own for LAK and HLE17, and makes some of its PAW files afresh."}, "values": {"band_gap_in_mTASK_in_eV": 0.22, "excess_of_the_least_direct_gap_over_the_band_gap_in_mTASK_in_eV": 0.48}, "structure": {"cell": {"a": 5.979, "b": 6.714, "c": 3.214}, "sites": [["Ru", "2a", 0, 0, 0], ["Sb", "4g", 0.1825, 0.3588, 0]], "relaxed_in": "r²SCAN", "starting_structure": "a measured one from the Crystallography Open Database"}, "notes_on_the_results": {"notes": ["Band gap in mTASK, by VASP, on the structure that r²SCAN gave: 0.22 eV, indirect, from the zone-boundary point k = (0.5, 0.5, 0.5) to a point near k = (0, 0, 0.28). The least direct gap is 0.70 eV, at a point near k = (0, 0.31, 0.27). Here k is in the reciprocal axes of the conventional cell.", "Band gap in r²SCAN itself, by our DFT code in the ground state: 0.15 eV, indirect, from the zone-boundary point k = (0.5, 0.5, 0.5) to a point near k = (0, 0, 0.28)."]}, "run_times": {"this_calculation": ["VASP, mTASK ground state and band-edge search (6 atoms, 160 k-points): 86 s on 16 vCPUs (AMD EPYC)."]}}